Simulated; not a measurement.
{"formula": "ZnSO4", "space_group": "Pnma", "property": "Raman spectrum", "method": {"name": "harmonic modes at Γ, from force constants, Born charges and Raman tensors by perturbation theory in r²SCAN, with Placzek's formula for a powder's areas at 532 nm and 300 K, off resonance", "program": "The DFT code, with our own scripts for the modes, their symmetries and their areas", "known_error": "In our tests on 40 insulators, half of 110 measured Raman lines were met within 1.4%, and nine in ten within 7%; none of those crystals had an imaginary mode at Γ."}, "notes": ["Strongest means of largest area. Widths aren't calculated, and a narrow line may stand taller.", "Only a few kinds of bond are examined in naming a mode's motion, so it may also stretch others.", "The remaining notes are on the crystal's structure and ground state.", "The gap in r²SCAN is typically 20 to 30% too narrow, by our tests."], "caution": "Some of these results are doubtful; see the notes after them.", "values": {"lines_allowed_by_symmetry": 30, "strongest_line_cm-1": null, "strongest_line_percent_of_area": null, "strongest_line_efficiency_1e-9_per_cm_per_sr": null, "total_efficiency_1e-9_per_cm_per_sr": null, "lines": [{"frequency_cm-1": 108, "symmetry": "B3g", "area_percent_of_strongest": null, "kinetic_energy_and_motion": "O 68%, S 32%; shifts SO₄ groups"}, {"frequency_cm-1": 148, "symmetry": "Ag", "area_percent_of_strongest": null, "kinetic_energy_and_motion": "O 72%, S 28%; shifts SO₄ groups"}, {"frequency_cm-1": 157, "symmetry": "B2g", "area_percent_of_strongest": null, "kinetic_energy_and_motion": "O 100%; turns SO₄ groups"}, {"frequency_cm-1": 159, "symmetry": "B1g", "area_percent_of_strongest": null, "kinetic_energy_and_motion": "O 73%, S 27%; shifts SO₄ groups"}, {"frequency_cm-1": 183, "symmetry": "B2g", "area_percent_of_strongest": null, "kinetic_energy_and_motion": "O 70%, S 30%; shifts SO₄ groups"}, {"frequency_cm-1": 192, "symmetry": "Ag", "area_percent_of_strongest": null, "kinetic_energy_and_motion": "O 73%, S 27%; shifts SO₄ groups"}, {"frequency_cm-1": 214, "symmetry": "Ag", "area_percent_of_strongest": null, "kinetic_energy_and_motion": "O 97%; turns SO₄ groups"}, {"frequency_cm-1": 220, "symmetry": "B1g", "area_percent_of_strongest": null, "kinetic_energy_and_motion": "O 99%; turns SO₄ groups"}, {"frequency_cm-1": 229, "symmetry": "B3g", "area_percent_of_strongest": null, "kinetic_energy_and_motion": "O 98%; turns SO₄ groups"}, {"frequency_cm-1": 261, "symmetry": "B2g", "area_percent_of_strongest": null, "kinetic_energy_and_motion": "O 67%, S 33%; shifts SO₄ groups"}, {"frequency_cm-1": 268, "symmetry": "B3g", "area_percent_of_strongest": null, "kinetic_energy_and_motion": "O 100%; turns SO₄ groups"}, {"frequency_cm-1": 331, "symmetry": "B1g", "area_percent_of_strongest": null, "kinetic_energy_and_motion": "O 90%; turns SO₄ groups"}, {"frequency_cm-1": 433, "symmetry": "Ag", "area_percent_of_strongest": null, "kinetic_energy_and_motion": "O 99%; bends SO₄ groups"}, {"frequency_cm-1": 460, "symmetry": "B2g", "area_percent_of_strongest": null, "kinetic_energy_and_motion": "O 99%; bends SO₄ groups"}, {"frequency_cm-1": 481, "symmetry": "B1g", "area_percent_of_strongest": null, "kinetic_energy_and_motion": "O 99%; bends SO₄ groups"}, {"frequency_cm-1": 492, "symmetry": "B3g", "area_percent_of_strongest": null, "kinetic_energy_and_motion": "O 100%; bends SO₄ groups"}, {"frequency_cm-1": 581, "symmetry": "B2g", "area_percent_of_strongest": null, "kinetic_energy_and_motion": "O 79%, S 21%; bends SO₄ groups"}, {"frequency_cm-1": 584, "symmetry": "Ag", "area_percent_of_strongest": null, "kinetic_energy_and_motion": "O 75%, S 25%; bends SO₄ groups"}, {"frequency_cm-1": 590, "symmetry": "Ag", "area_percent_of_strongest": null, "kinetic_energy_and_motion": "O 73%, S 27%; bends SO₄ groups"}, {"frequency_cm-1": 601, "symmetry": "B2g", "area_percent_of_strongest": null, "kinetic_energy_and_motion": "O 75%, S 25%; bends SO₄ groups"}, {"frequency_cm-1": 668, "symmetry": "B3g", "area_percent_of_strongest": null, "kinetic_energy_and_motion": "O 75%, S 25%; bends SO₄ groups"}, {"frequency_cm-1": 678, "symmetry": "B1g", "area_percent_of_strongest": null, "kinetic_energy_and_motion": "O 82%, S 18%; bends SO₄ groups"}, {"frequency_cm-1": 975, "symmetry": "Ag", "area_percent_of_strongest": null, "kinetic_energy_and_motion": "O 68%, S 32%; stretches S–O antisymmetrically"}, {"frequency_cm-1": 985, "symmetry": "B2g", "area_percent_of_strongest": null, "kinetic_energy_and_motion": "O 94%; stretches S–O"}, {"frequency_cm-1": 1024, "symmetry": "Ag", "area_percent_of_strongest": null, "kinetic_energy_and_motion": "O 78%, S 22%; stretches S–O"}, {"frequency_cm-1": 1087, "symmetry": "Ag", "area_percent_of_strongest": null, "kinetic_energy_and_motion": "O 65%, S 35%; stretches S–O antisymmetrically"}, {"frequency_cm-1": 1089, "symmetry": "B2g", "area_percent_of_strongest": null, "kinetic_energy_and_motion": "O 57%, S 43%; stretches S–O antisymmetrically"}, {"frequency_cm-1": 1183, "symmetry": "B3g", "area_percent_of_strongest": null, "kinetic_energy_and_motion": "O 59%, S 41%; stretches S–O antisymmetrically"}, {"frequency_cm-1": 1186, "symmetry": "B2g", "area_percent_of_strongest": null, "kinetic_energy_and_motion": "O 60%, S 40%; stretches S–O antisymmetrically"}, {"frequency_cm-1": 1213, "symmetry": "B1g", "area_percent_of_strongest": null, "kinetic_energy_and_motion": "O 57%, S 43%; stretches S–O antisymmetrically"}], "optical_modes_by_where_symmetry_allows_them": {"Raman": "9Ag + 6B1g + 9B2g + 6B3g", "infrared": "11B1u + 8B2u + 11B3u", "neither Raman nor infrared": "9Au"}, "mean_electronic_permittivity": 2.86}, "structure": {"cell": {"a": 8.615, "b": 6.678, "c": 4.763}, "sites": [["Zn", "4a", 0, 0, 0], ["S", "4c", 0.1785, 0.25, 0.4709], ["O", "4c", 0.1261, 0.25, 0.7676], ["O", "4c", 0.353, 0.25, 0.453], ["O", "8d", 0.125, 0.0663, 0.3331]], "relaxed_in": "r²SCAN", "starting_structure": "a measured one from the Crystallography Open Database"}, "ground_state": {"method": "r²SCAN", "program": "dft", "energy_above_hull_meV_per_atom": 0, "magnetic_order": "none"}, "notes_on_the_results": {"notes": ["By the unsettled areas, the line of largest area, at 1024 cm⁻¹ and of symmetry Ag, has an efficiency of 68.0 × 10⁻⁹ per cm and steradian, and 28% of the area of all the lines. Together, they have 243 × 10⁻⁹ per cm and steradian.", "No strongest line or area counts as a value, since the structure is unstable as calculated.", "In the vibration at 1024 cm⁻¹, with the largest move of an atom taken as 0.1 Å, the first-order changes of length include −0.02 to +0.14 Å for S–O (1.47 to 1.51 Å long, and changing most at 1.48) and −0.06 to 0.00 Å for Zn–O (1.97 to 2.28 Å long, and changing most at 2.28).", "For the three strongest lines by the unsettled areas, the sites with at least 15% of the kinetic energy are: O1 (59%), S (22%) and O3 (19%) in the Ag line at 1024 cm⁻¹; O2 (66%) and S (32%) in the Ag line at 975 cm⁻¹; O3 (58%) and S (35%) in the Ag line at 1087 cm⁻¹. An element's sites are numbered in the structure's order.", "An imaginary frequency means that in r²SCAN the crystal would distort along that vibration. Moving the atoms along the vibration at 43i cm⁻¹ would lower the space group to Pna2_1.", "An imaginary mode, B2u at 43i cm⁻¹, isn't Raman-active, and so isn't among the lines.", "Its harmonic spectrum, by frozen waves, has a mode of 43i cm⁻¹ at Γ, so the crystal may distort at 0 K, and all of this is for the undistorted structure."]}, "run_times": {"this_property": ["r²SCAN DFPT Γ-point phonons, permittivity and Born charges with their ground state (24 atoms, 36 k-points, further k-points of its own for the field's response): 46 s on 16 vCPUs (AMD EPYC).", "r²SCAN DFPT Raman tensors and χ⁽²⁾ with their ground state (24 atoms, 24 k-points, 60-point k-mesh for the density and further k-points of its own for the field's response): 42 s on 16 vCPUs (AMD EPYC).", "Together these used 23 vCPU-minutes."]}}